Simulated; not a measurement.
{"title": "A matched pair for the selective deposition of Co: CoCp(CO)₂, with SiMe₃(NMe₂) as the inhibitor, on Co(0001) and on SiO₂", "precursor": "CoCp(CO)₂ [dicarbonyl(cyclopentadienyl)cobalt]", "inhibitor": "SiMe₃(NMe₂) [(dimethylamino)trimethylsilane]", "co-reactant": "H₂ [hydrogen]", "series": ["Selective deposition: each precursor, after SiMe₃(NMe₂) [(dimethylamino)trimethylsilane], on two surfaces. The first is bare Co(0001), and the second is amorphous SiO₂ with 4.1 OH per nm²", "Selective deposition: CoCp(CO)₂ [dicarbonyl(cyclopentadienyl)cobalt], after each inhibitor, on two surfaces. The first is bare Co(0001), and the second is amorphous SiO₂ with 4.1 OH per nm²"], "method": "Plane-wave PAW DFT, on periodic slabs. Learned potentials quenched any glass and proposed the poses and paths, and r²SCAN+rVV10 refined the lowest, so it gives the structures, bond lengths and charges. The other functionals' energies are single points on those structures, with hybrids only where the slab has a gap. A lower pose or path may exist, and only a few sorts of first reaction were searched. On a layer those were up to three sorts at what is left of the surface, and one attack on the inhibitor.", "known_errors": "Such calculations failed our test of whether they predict a measured selectivity. A kinetic rule, which we fixed beforehand, turned their energies into a call of growth on one surface, on the other, or with no selectivity. It was right for 22 of 50 published cases (44%), where always saying “no selectivity” is right for 25. Of the 25 selective cases it got 6 and had 3 backwards, and it called 9 of the other 25 selective. Where all the functionals agreed it was right for 19 of 38. On 24 further cases it got 11, as does that same guess. This tests the slabs, the energies and that rule together, and says nothing of any one energy's accuracy. The simpler comparisons of rates that are given here weren't tested themselves, and neither they nor the methods' agreement should be read as a forecast of whether or where a film grows. Each surface is one small, ideal patch, which is taken to stay as it is. A rate is that of the most reactive site that was found, however scarce, so a face with few such sites can seem as reactive as one with many. Steps, grain boundaries, dirt, later reactions, the precursor's decomposition in the gas and the growth of nuclei are left out, so a ratio of first steps' rates isn't a film's selectivity. This method's transition states missed our check against measurements: r²SCAN+rVV10 put 18 of 19, mostly of small molecules on silicon and metals, lower against the gas than experiments do, and was off by 0.38 eV on average (76% of their mean size, or 3.7 decades in a rate at 250 °C), and rev-vdW-DF2 by 0.30 eV (59%). A second check judged r²SCAN+rVV10's mean errors by pass marks that we fixed beforehand. Its measurements are mostly of small molecules, and its desorptions mostly of weakly bound ones, near 200 K. The 55 free-energy barriers to desorption from metals were 22% off, mostly too high, which passes, but is no better than guessing one value for all (rev-vdW-DF2 was 30% off, mostly too low, and misses). Without Au and Ag r²SCAN+rVV10's error is 32%, which would miss. The 31 on bare oxides and graphite were 18% off, which passes (rev-vdW-DF2 was 29% off, and misses). The 20 prefactors of desorption were 1.5 decades off, mostly too high, which only just passes, but is no better than guessing one value for all. The 16 free-energy barriers to a first reaction on metals were 26% off, mostly too low, which misses (rev-vdW-DF2 was 26% off, mostly too low, and misses). The 14 free-energy barriers to a layer's decomposition on metals were 51% off, mostly too high, which misses, and is no better than guessing one value for all (rev-vdW-DF2 was 50% off, and misses). The worst was four times too high, in a perfect layer that left its fragments no free site, and 3 more layers gave no value. The 10 chances that a precursor reacts at a collision were 4.2 decades off, too high in 8, which misses, and is no better than guessing one value for all (rev-vdW-DF2 was 4.0 decades off, too high in 8, and misses). About half of those references are our estimates from the dose that saturates a face, whereas the calculation is for its best site. The 12 chances that H₂ or CH₄ reacts at a collision with a metal were 1.6 decades off, too high in 12, which passes (rev-vdW-DF2 was 1.0 decades off, too high in 10, and passes). The 43 full layers' densities were 27% off, which misses. On metals the outcome was right for 42 of 43 molecules that react on heating, and 18 of 27 that leave whole, which misses. Another 5 of its slowest cases hadn't ended. No rate was checked for a precursor of Mo, Ru or Hf, on a native oxide, or for any precursor on a layer. The SiO₂ slab isn't in its lowest form. The values here count from the slab as it was prepared, unless they say otherwise.", "definitions": "Energies are electronic ones, in eV, with no zero-point term. A binding energy, a top and a reaction energy count from the surface and the molecule apart, and are negative where they lie lower. A reaction's top is its highest saddle, or what stands in for one, and its products may lie higher still. Its barrier is that top above the whole molecule's bound state, as it's given. No barrier was searched between that state and the gas or a path's start, so the desorption barrier is taken as the binding's size. A reaction's values are those of the site where its path was followed, and its product may lie lower at another. A table of the fastest reaction's rates takes each method's own fastest at each temperature. But on a layer each reaction's way in from the gas was followed too, and gives the top where it's the harder step. A layer's loss counts from the intact layer, with any co-reactant apart. It's that of one of the better-held molecules, so a weaker one may go sooner, and the last ones later. A method that has no value for it is given r²SCAN+rVV10's in the fates. Those and the uptakes are a freshly dosed layer's, before any co-reactant. A star marks what is bound to the surface, and ·H a molecule or ligand that has taken up a hydrogen.", "rates": {"about": "Rates are by transition-state theory, from each named method's energies on r²SCAN+rVV10's structures, with a value for each temperature. The spread is the range of the methods' logarithms. rev-vdW-DF2 and optB88-vdW are close kin, so their agreement shows little. Gases are ideal, with their translation, rigid rotation, symmetry number and spin. Calculated vibrations are r²SCAN+rVV10's harmonic ones, of the whole molecule and of the surface's light atoms that it engages. A small imaginary one counts as real, and any under 50 cm⁻¹ is raised to that. Estimated vibrations come from a rule of ours, which turns a gas's rigid motions into soft vibrations and is fitted to calculated ones, so their prefactors are only typical ones. On 919 calculated states, most of them outside that fit, it misses the free energy's thermal part by 12% on average (about 13-fold in a rate at 280 °C), and by far more with bulky ligands, so it's shifted to match a like calculated state where there is one. For a bulky precursor that is bonded or reacting on an insulator's layer, that shift instead comes from fits of ours to how tightly its structure is held, made on about 4,000 calculated states. With each face left out in turn, they miss those states' thermal part by 5% on average (about threefold in a rate at 250 °C). They're less sure in the most crowded states, and at a top that is no saddle. On a conductor's layer the same fits are used, and are less sure, since they were made on insulators. They're corrected there by half of their mean miss on the clean face, for that precursor or else for others. Every site is taken to cover 0.2 nm², to match the calculated one, to ignore its neighbours and to trap each molecule that strikes it while it's empty. Desorption follows from that by detailed balance. “At once” marks a constant over kT/h, about 10¹³ s⁻¹, where this theory fails and no spread is given. A reaction's rate is how fast an unreacted site is converted for good, if that were its only reaction. A product can fall back until its by-product leaves, or until a further step uses it up, which is assumed to take a second. Only the time that a site spends unreacted is counted, so a rate can exceed that step's. A layer's group that leaves as a molecule counts as lost only once it's in the gas. An H atom that splits off an arriving molecule on a metal is assumed not to return. The rate includes the wait for a molecule, so it can't exceed the collisions, and methods that all reach that limit may still differ on the barrier. Tunnelling, other conformers and a weakly bound molecule's free gliding are left out, so the spread isn't the whole error. These are single steps on an ideal face, and not rates of growth.", "celsius": [150, 250, 350], "pressures_Pa": {"precursor": 10, "inhibitor": 100, "co-reactant": 100}}, "surfaces": {"Co(0001)": {"is": "bare Co(0001)", "work_function_eV": {"r²SCAN+rVV10": 5.11}}, "SiO₂": {"is": "amorphous SiO₂ with 4.1 OH per nm²", "note": "This is one patch of 1.5 nm² of one glass, whose sites differ from each other and from other patches'. It has strained small rings, and hollows about 5 Å deep.", "slab's_band_edges_from_the_vacuum_eV": {"r²SCAN+rVV10": {"highest_filled": -8.15, "lowest_empty": -1.93}, "HSE06-D3(BJ)": {"highest_filled": -9.09, "lowest_empty": -1.75}}}}, "precursor_on_the_clean_surfaces": {"Co(0001)": {"cell": "0.84 nm², 64 atoms before the gas, 3×3 k-points and 540 eV", "whole_molecule": {"held_by": "6 bonds between its C and the face's Co, 3 bonds between its Co and the face's Co and 2 bonds between its O and the face's Co", "shortest_distances_Å": {"its C to the face's Co": 2.03, "its Co to the face's Co": 2.49, "its O to the face's Co": 2.12}, "its_most_stretched_bond": "Co–C, by 9%", "bader_charge_of_the_bound_molecule_e": -1.04, "binding_energy_eV": {"r²SCAN+rVV10": -2.72, "rev-vdW-DF2": -2.54, "optB88-vdW": -2.44, "spread": "0.28 eV (10%)"}, "vibrations": "calculated", "desorption": {"log10_prefactor_per_second_at_250_C": 18.9, "log10_rate_constant_per_second": {"r²SCAN+rVV10": [-13.2, -7.0, -2.9], "rev-vdW-DF2": [-5.3, -1.5], "optB88-vdW": [-9.9, -4.4, -0.7]}}}, "fastest_reaction_by_r²SCAN+rVV10_at_250_C": {"equation": "CoCp(CO)₂ → Co(C₅H₅)(CO)* + CO*", "sort": "scission of its Co–CO bond", "lengths_at_its_top_Å": {"Co–C, parting": 2.41}, "bader_charge_of_the_gas's_atoms_at_its_end_e": -0.78, "reaction_energy_eV": {"r²SCAN+rVV10": -3.14, "rev-vdW-DF2": -2.72, "optB88-vdW": -2.74, "spread": "0.42 eV (13%)"}, "vibrations": "calculated and estimated", "log10_prefactor_per_second_at_250_C": 13.3}, "other_reactions": [{"equation": "CoCp(CO)₂ → Co(CO)₂* + C₅H₅*", "doubts": ["Some of these results are doubtful; see the notes after them."], "r²SCAN+rVV10": {"reaction_energy_eV": -2.86}, "notes_on_the_results": {"doubts": ["At 250 °C its product mostly falls back.", "Its top has no imaginary vibration among the atoms that were moved, so it's very flat, or needs more of the face to move.", "One of its bonds parts where no saddle was located, so its saddle is that of another stage."]}}, {"equation": "CoCp(CO)₂ → C₇H₄CoO₂* + H*, by C–H scission", "doubts": ["Some of these results are doubtful; see the notes after them."], "r²SCAN+rVV10": {"reaction_energy_eV": -2.42}, "notes_on_the_results": {"doubts": ["In its product's settled form a further bond (Co–C) is 50% longer than in the gas, and so has all but parted.", "Its reaction energy is that of a lower form of the product, to which no way was calculated."]}}]}, "SiO₂": {"cell": "1.45 nm², 101 atoms before the gas, 1×1 k-points and 540 eV", "whole_molecule": {"held_by": "1 hydrogen bond between its O and the face's H", "shortest_distances_Å": {"its O to the face's H": 2.02}, "bader_charge_of_the_bound_molecule_e": 0.07, "binding_energy_eV": {"r²SCAN+rVV10": -0.98, "rev-vdW-DF2": -0.83, "optB88-vdW": -1.13, "HSE06-D3(BJ)": -0.95, "ωB97M-V": -1.0, "spread": "0.30 eV (31%)"}, "vibrations": "calculated", "desorption": {"log10_prefactor_per_second_at_250_C": 17.5, "log10_rate_constant_per_second": {"r²SCAN+rVV10": [7.2, 9.2, 10.5], "rev-vdW-DF2": [9.1, 10.7, 11.8], "optB88-vdW": [5.5, 7.8, 9.3], "HSE06-D3(BJ)": [7.6, 9.5, 10.8], "ωB97M-V": [7.0, 9.1, 10.4], "spread": [3.6, 2.9, 2.5]}}}, "fastest_reaction_by_r²SCAN+rVV10_at_250_C": {"equation": "O–H* + CoCp(CO)₂ → O–Co(CO)₂* + CpH", "doubts": ["Some of these results are doubtful; see the notes after them."], "sort": "exchange of its C₅H₅ with the face's O–H", "lengths_at_its_top_Å": {"O–H, parting": 3.62, "H–C, forming": 1.1, "Co–O, forming": 2.19}, "vibrations": "calculated", "log10_prefactor_per_second_at_250_C": 13.1, "notes_on_the_results": {"doubts": ["Another proposed path, which might be lower, came to nothing in DFT."]}}, "other_reactions": [{"equation": "CoCp(CO)₂ → Co(C₅H₅)(CO)* + CO"}]}}, "inhibitor_on_the_clean_surfaces": {"Co(0001)": {"cell": "0.84 nm², 64 atoms before the gas, 3×3 k-points and 510 eV", "whole_molecule": {"held_by": "1 bond between its N and the face's Co", "shortest_distances_Å": {"its N to the face's Co": 2.25}, "its_most_stretched_bond": "Si–N, by 5%", "bader_charge_of_the_bound_molecule_e": -0.02, "binding_energy_eV": {"r²SCAN+rVV10": -1.08, "rev-vdW-DF2": -0.84, "optB88-vdW": -0.97, "spread": "0.24 eV (22%)"}, "vibrations": "calculated", "desorption": {"log10_prefactor_per_second_at_250_C": 18.4, "log10_rate_constant_per_second": {"r²SCAN+rVV10": [6.3, 8.7, 10.2], "rev-vdW-DF2": [9.2, 11.0, 12.2], "optB88-vdW": [7.7, 9.8]}}}, "fastest_reaction_by_r²SCAN+rVV10_at_250_C": {"equation": "SiMe₃(NMe₂) → C₅H₁₄NSi* + H*, by C–H scission", "doubts": ["Some of these results are doubtful; see the notes after them."], "sort": "scission of one of its C–H bonds", "lengths_at_its_top_Å": {"C–H, parting": 1.79}, "bader_charge_of_the_gas's_atoms_at_its_end_e": -0.66, "reaction_energy_eV": {"r²SCAN+rVV10": -1.29, "rev-vdW-DF2": -0.97, "optB88-vdW": -0.95, "spread": "0.34 eV (26%)"}, "vibrations": "calculated", "log10_prefactor_per_second_at_250_C": 13.8, "notes_on_the_results": {"doubts": ["By r²SCAN+rVV10 at 250 °C its H could return within a second, so its rate holds only if that H is carried off.", "Its reaction energy is that of a lower form of the product, to which no way was calculated."]}}, "other_reactions": [{"equation": "SiMe₃(NMe₂) → SiMe₃* + NMe₂*", "doubts": ["Some of these results are doubtful; see the notes after them."], "r²SCAN+rVV10": {"reaction_energy_eV": -1.26}, "notes_on_the_results": {"doubts": ["No path was found.", "On its path the molecule comes near its periodic image, so the values include that contact."]}}]}, "SiO₂": {"cell": "1.45 nm², 101 atoms before the gas, 1×1 k-points and 540 eV", "whole_molecule": {"held_by": "1 hydrogen bond between its N and the face's H", "shortest_distances_Å": {"its N to the face's H": 1.61}, "its_most_stretched_bond": "Si–N, by 3%", "bader_charge_of_the_bound_molecule_e": 0.12, "binding_energy_eV": {"r²SCAN+rVV10": -1.08, "rev-vdW-DF2": -1.06, "optB88-vdW": -1.3, "HSE06-D3(BJ)": -1.18, "ωB97M-V": -1.06, "spread": "0.24 eV (22%)"}, "vibrations": "calculated", "desorption": {"log10_prefactor_per_second_at_250_C": 18.4, "log10_rate_constant_per_second": {"r²SCAN+rVV10": [6.5, 8.8, 10.3], "rev-vdW-DF2": [6.8, 9.0, 10.5], "optB88-vdW": [4.0, 6.7, 8.6], "HSE06-D3(BJ)": [5.4, 7.9, 9.6], "ωB97M-V": [6.9, 9.1, 10.6], "spread": [2.9, 2.4, 2.0]}}}, "fastest_reaction_by_r²SCAN+rVV10_at_250_C": {"equation": "O–H* + SiMe₃(NMe₂) → O–SiMe₃* + HNMe₂", "doubts": ["Some of these results are doubtful; see the notes after them."], "sort": "exchange of its NMe₂ with the face's O–H", "lengths_at_its_top_Å": {"O–H, parting": 2.16, "H–N, forming": 1.02, "Si–O, forming": 1.93}, "vibrations": "calculated", "log10_prefactor_per_second_at_250_C": 12.1, "notes_on_the_results": {"doubts": ["An approximate top stands in for its transition state, so its rate is rough.", "Its top is a saddle that a separate search of ours found, and wasn't converged again here."]}}}}, "inhibitor_layers": {"Co(0001)": {"form": "a layer of SiC₅H₁₄N from SiMe₃(NMe₂), held by N–Co and C–Co bonds (SiMe₃(NMe₂) → SiC₅H₁₄N* + ½ H₂)", "molecules_in_the_cell": 3, "molecules_per_nm2": 2.0, "height_Å": 5.9, "bonds_to_the_face": {"C–Co": {"for_each_molecule": 3.0, "mean_Å": 2.2}, "N–Co": {"for_each_molecule": 1.0}}, "share_of_the_face_hidden_from_above": 0.81, "widest_opening_from_above_Å": 2.8, "widest_opening_with_one_missing_Å": 6.4, "energy_of_adding_the_first_eV": {"r²SCAN+rVV10": -0.88, "rev-vdW-DF2": -0.63, "optB88-vdW": -0.64, "spread": "0.25 eV (28%)"}, "loss_by_heat": {"equation": "C₅H₁₄NSi* → CH₃* + C₄H₁₁NSi*", "doubts": ["Only the scission of one of each molecule's Si–C bonds was searched. Its other bonds may part far sooner.", "Some of these results are doubtful; see the notes after them."], "reaction_energy_eV": {"r²SCAN+rVV10": 0.1, "rev-vdW-DF2": 0.13, "optB88-vdW": 0.28, "spread": "0.18 eV (180%)"}, "vibrations": "calculated and estimated", "log10_rate_of_crossing_its_top_per_molecule_per_second": {"r²SCAN+rVV10": [0.6, 2.9, 4.4], "rev-vdW-DF2": [1.9, 3.9, 5.3], "optB88-vdW": [0.7, 3.0, 4.5], "spread": [1.3, 1.0, 0.9]}, "notes_on_the_results": {"doubts": ["By r²SCAN+rVV10 at 250 °C its product mostly falls back, so its rate of crossing is an upper limit on its decomposing by this path.", "In C₅H₁₄NSi* → CH₃* + C₄H₁₁NSi* nothing was followed to the gas. Its products lie where the path ended, which may be far above their lowest places. So the molecule may decompose nearly as fast as it crosses that top."]}}}, "SiO₂": {"form": "a layer of SiC₃H₉ from SiMe₃(NMe₂), held by Si–O bonds, in place of some of the face's H (SiMe₃(NMe₂) + H* → SiC₃H₉* + C₂H₇N)", "molecules_in_the_cell": 4, "molecules_per_nm2": 2.8, "height_Å": 3.1, "bonds_to_the_face": {"Si–O": {"for_each_molecule": 1.0, "mean_Å": 1.67}}, "share_of_the_face_hidden_from_above": 0.79, "widest_opening_from_above_Å": 3.2, "widest_opening_with_one_missing_Å": 5.1, "face's_protons_left_in_the_cell": {"O–H": 2}, "energy_of_adding_the_first_eV": {"r²SCAN+rVV10": -1.06, "rev-vdW-DF2": -0.97, "optB88-vdW": -1.11, "ωB97M-V": -1.06}, "loss_by_heat": {"equation": "C₃H₉OSi* + H* → C₃H₁₀OSi", "doubts": ["Some of these results are doubtful; see the notes after them."], "vibrations": "calculated and estimated", "log10_rate_per_molecule_per_second": {"r²SCAN+rVV10": [-5.6, -1.4, 1.1], "rev-vdW-DF2": [-3.7, -0.4, 1.9], "optB88-vdW": [-6.0, -1.5, 1.2], "HSE06-D3(BJ)": [-7.2, -2.5, 0.2], "ωB97M-V": [-5.7, -1.7, 0.8], "spread": [3.5, 1.7]}, "notes_on_the_results": {"doubts": ["Its top has no imaginary vibration among the atoms that were moved, so it's very flat, or needs more of the face to move.", "A path with a saddle 0.28 eV lower was passed over, for its poorer product or its other stages.", "The step C₃H₉OSi* + H* → C₃H₁₀OSi uses up a cell's 2 remaining acidic H, so by itself it can take at most 2 of its 4 molecules, and only thins the layer.", "The layer is crowded, in that its weakest molecule gains 0.4 eV less than a lone one in r²SCAN+rVV10. Any one molecule's loss can relieve that, so a fast loss may only thin the layer."]}}, "loss_by_H₂": {"equation": "C₃H₉Si* + H₂ → C₃H₁₀Si + H*", "doubts": ["Some of these results are doubtful; see the notes after them."], "vibrations": "calculated", "log10_rate_per_molecule_per_second": {"rev-vdW-DF2": [-24.9, -19.4, -15.7], "optB88-vdW": [-25.6, -20.0, -16.1], "HSE06-D3(BJ)": [-25.7, -16.2], "ωB97M-V": [-27.4, -21.4, -17.4]}, "notes_on_the_results": {"doubts": ["The layer is crowded, in that its weakest molecule gains 0.4 eV less than a lone one in r²SCAN+rVV10. Any one molecule's loss can relieve that, so a fast loss may only thin the layer."]}}}}, "precursor_on_a_layer_with_one_molecule_missing": {"Co(0001)": {"note": "These take the layer as given, though r²SCAN+rVV10 doesn't show it to stay at 150 or 250 or 350 °C.", "cell": "1.47 nm², with 154 atoms in the slab and its layer, 2×2 k-points and a cutoff of 540 eV", "not_searched": ["The clean face's reaction CoCp(CO)₂ → C₇H₄CoO₂* + H*, by C–H scission wasn't searched here."], "whole_molecule": {"held_by": "bonding of its C to the face's Co, bonding of its Co to the face's Co and bonding of its O to the face's Co", "shortest_distances_Å": {"its C to the face's Co": 1.98}, "height_of_its_Co_above_the_undisturbed_layer's_highest_heavy_atom_Å": -3.0, "bader_charge_of_the_bound_molecule_e": -1.3, "binding_energy_eV": {"r²SCAN+rVV10": -2.8, "rev-vdW-DF2": -2.72, "optB88-vdW": -2.72, "spread": "0.08 eV (3%)"}, "vibrations": "estimated", "desorption": {"log10_prefactor_per_second_at_250_C": 19.0, "log10_rate_constant_per_second": {"r²SCAN+rVV10": [-13.8, -7.5, -3.3], "rev-vdW-DF2": [-12.8, -6.7, -2.6], "optB88-vdW": [-12.8, -6.7, -2.6], "spread": [1.0, 0.8, 0.7]}}}, "fastest_reaction_by_r²SCAN+rVV10_at_250_C": {"equation": "CoCp(CO)₂ → Co(C₅H₅)(CO)* + CO*", "doubts": ["Some of these results are doubtful; see the notes after them."], "sort": "scission of its Co–CO bond", "lengths_at_its_top_Å": {"Co–C, parting": 2.35}, "reaction_energy_eV": {"r²SCAN+rVV10": -3.05, "rev-vdW-DF2": -2.87, "optB88-vdW": -2.92, "spread": "0.18 eV (6%)"}, "vibrations": "estimated", "log10_prefactor_per_second_at_250_C": 13.0, "notes_on_the_results": {"doubts": ["By r²SCAN+rVV10 at 250 °C its product mostly falls back, so its rate rests on the assumed further step, and would be higher if that is quicker, as when its parts move apart on the metal or one of them desorbs."]}}}, "SiO₂": {"note": "These take the layer as given, though r²SCAN+rVV10 doesn't show it to stay at 350 °C.", "cell": "1.45 nm², with 137 atoms in the slab and its layer, 1×1 k-points and a cutoff of 540 eV", "whole_molecule": {"held_by": "no bond or hydrogen bond, going by distances", "shortest_distances_Å": {"its Co to an inhibitor's H": 2.93}, "height_of_its_Co_above_the_undisturbed_layer's_highest_heavy_atom_Å": 1.0, "bader_charge_of_the_bound_molecule_e": 0.01, "binding_energy_eV": {"r²SCAN+rVV10": -0.64, "optB88-vdW": -0.84, "HSE06-D3(BJ)": -0.68, "ωB97M-V": -0.69}, "vibrations": "estimated", "desorption": {"log10_prefactor_per_second_at_250_C": 17.2, "log10_rate_constant_per_second": {"r²SCAN+rVV10": [10.9, 12.1, 12.9], "rev-vdW-DF2": [11.5, 12.6, "at once"], "optB88-vdW": [8.5, 10.2, 11.3], "HSE06-D3(BJ)": [10.5, 11.8, 12.6], "ωB97M-V": [10.3, 11.7, 12.5], "spread": [3.0, 2.4, null]}}}, "other_reactions": [{"equation": "O–H* + CoCp(CO)₂ → O–Co(CO)₂* + CpH"}]}}}